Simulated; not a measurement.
{"formula": "GaPO3Se", "space_group": "P1", "property": "large polarons", "method": {"name": "r²SCAN, by Fröhlich's model and Feynman's solution of it, from the band masses, the Born charges and the vibrations at Γ", "program": "dft", "known_error": "In our tests on six simple semiconductors and halides, the electrons' coupling lay within 20% of the value that follows from measurements in five (listed by Devreese, arXiv:cond-mat/0004497) and was half of it in CuCl (whose measured phonon we took from memory), and holes, edges of d or f bands and compounds of Pb, Bi or Po weren't tested."}, "notes": ["Spin–orbit coupling is left out. Where an edge is made of the levels of Se, other than s levels, it can change that carrier's mass severalfold, and the other values change with the mass.", "Masses are in electron masses, at the polar phonons' energy from each band edge, and α is the Fröhlich coupling. The model leaves out short-range forces, which can trap a carrier whatever its α.", "Here k is in the reciprocal vectors of the cell that is given.", "The remaining notes are on the crystal's structure and ground state.", "The gap in r²SCAN is typically 20 to 30% too narrow, by our tests."], "caution": "Some of these results are doubtful; see the notes after them.", "values": {"electron_frohlich_coupling": 1.49, "electron_polaron_binding_meV": 91, "electron_polaron_mass_m_e": 0.62, "hole_frohlich_coupling": 4.44, "hole_polaron_binding_meV": 284, "hole_polaron_mass_m_e": 15, "mean_longitudinal_polar_phonon_meV": 60}, "structure": {"cell": {"a": 4.867, "b": 5.015, "c": 5.562, "alpha": 112.66, "beta": 92.83, "gamma": 117.77}, "sites": [["Ga", "1a", 0, 0, 0], ["P", "1a", 0.7417, 0.4893, 0.2334], ["O", "1a", 0.4077, 0.2662, 0.2543], ["O", "1a", 0.7333, 0.7458, 0.1519], ["O", "1a", 0.8538, 0.2857, 0.0233], ["Se", "1a", 0.1256, 0.7389, 0.6113]], "relaxed_in": "r²SCAN", "starting_structure": "a calculated one from the Open Quantum Materials Database"}, "ground_state": {"method": "r²SCAN", "program": "dft", "energy_above_hull_meV_per_atom": 87, "magnetic_order": "none"}, "notes_on_the_results": {"notes": ["ε∞ is 3.21 and ε₀ is 5.72, and 1/ε∞ − 1/ε₀, as a mean over directions, is 0.135. The longitudinal polar modes that screen most lie between 25 and 139 meV. One mean stands for them only roughly.", "Electrons, at Γ: the conductivity mass is 0.47, and α uses ⟨√m⟩² = 0.47. Summed over the polar modes, α is 1.49, and with a mean phonon of 60 meV the length √(ħ/2mω) is 11.6 Å. The polaron is bound by 91.4 meV, and its mass is 0.62.", "Holes, at the zone-boundary point k = (0.5, 0, −0.5): the conductivity mass is 3.7, and α uses ⟨√m⟩² = 4.2. Summed over the polar modes, α is 4.44, and with a mean phonon of 60 meV the length √(ħ/2mω) is 3.9 Å. The polaron is bound by 284 meV, and its mass is 15. With the band's anisotropy, the coupling is taken to add to the polaron's mass as α = 5.06 would in a round band. By direction and band, the masses run from about 2.1 to 11 or more, so one mass stands for them only roughly. So heavy a carrier, with so short a length, may really be a small polaron, which this model doesn't describe."]}, "run_times": {"this_property": ["r²SCAN DFPT Γ-point phonons, permittivity and Born charges with their ground state (6 atoms, 80 k-points, further k-points of its own for the field's response): 14 s on 16 vCPUs (AMD EPYC).", "r²SCAN single point with band energies, 2 runs (6 atoms, 80 k-points, bands at 189 k-points): 9 to 10 s each on 4 vCPUs (AMD EPYC).", "Together these used 5.0 vCPU-minutes."]}}